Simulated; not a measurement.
{"formula": "KHg(HF2)F4", "space_group": "P-1", "property": "Bader charges", "method": {"name": "r²SCAN, with Bader's analysis of the density", "program": "our DFT code", "known_error": "In our tests on over 100 crystals, our DFT code's and VASP's mean charges of an element differed by 0.01 e in the median, and by about 0.3 e at most, in perchlorates, where our DFT code's match a calculation with all the electrons."}, "notes": ["Sites are numbered by element in the order of the structure's list, and are given only where an element's atoms differ by 0.05 e or more.", "A Bader charge is not an oxidation state: in a salt it's usually smaller, and in an alloy it also counts how the atoms share the space.", "Our own script averages the atoms' charges, and gives any maximum of the density on a bond between two like atoms of a non-metal or metalloid to those atoms.", "The values leave out spin–orbit coupling.", "The remaining notes are on the crystal's structure and ground state.", "The gap of a halide in r²SCAN is typically 25 to 35% too narrow, by our tests."], "structure": {"cell": {"a": 4.546, "b": 5.134, "c": 5.76, "alpha": 93.29, "beta": 104.58, "gamma": 95.12}, "sites": [["K", "1a", 0, 0, 0], ["Hg", "1h", 0.5, 0.5, 0.5], ["H", "1e", 0.5, 0.5, 0], ["F", "2i", 0.1315, 0.5981, 0.2929], ["F", "2i", 0.2819, 0.164, 0.5087], ["F", "2i", 0.4686, 0.6884, 0.9057]], "relaxed_in": "r²SCAN", "starting_structure": "a calculated one from the Alexandria database"}, "values": {"mean_charges_e": {"K": 0.93, "Hg": 1.92, "H": 0.73, "F": -0.6}, "charges_of_unlike_sites_e": {"F1": -0.51, "F2": -0.49, "F3": -0.79}, "mean_basin_volumes_Å3": {"K": 20.1, "Hg": 14.5, "H": 0.8, "F": 15.6}}, "ground_state": {"method": "r²SCAN", "program": "our DFT code", "energy_above_hull_meV_per_atom": 0, "magnetic_order": "none"}, "notes_on_the_results": {"notes": ["The remaining notes are on the crystal's structure and ground state.", "The crystal's relaxation began in space group P1 with 9 atoms in the primitive cell, and ended within 0.03 Å of the higher symmetry of space group P-1."]}, "run_times": {"this_property": ["Our DFT code, r²SCAN single point with Bader charges (9 atoms, 320 k-points): 14 s on 16 vCPUs (Intel Xeon)."]}}